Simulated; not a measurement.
{"formula": "Bi2S3", "space_group": "Pnma", "property": "Seebeck coefficient against doping and temperature", "of": {"carriers": "holes"}, "method": {"name": "Boltzmann equation at a constant relaxation time, on HSE06's bands with spin–orbit coupling, as our own script fitted them to its levels and r²SCAN's", "program": "Our DFT code and BoltzTraP2 26.3.1"}, "notes": ["BoltzTraP2 interpolated the bands from 157 k-points that symmetry leaves distinct, and misses further points near the edges by about 2 meV.", "Each mass is that of one parabolic band with as many holes and the same conductivity or Seebeck coefficient.", "The values without an axis are for grains of all orientations side by side.", "While one sign of carrier conducts, the coefficient depends on how the relaxation time changes with energy, and not on its length. The second set of values has scattering in proportion to the density of states, which in doped crystals missed measurements by more, nearly always falling short, and sometimes had the wrong sign.", "Doping only moves the Fermi level in the static crystal's bands, which is crude at 10²¹ per cm³. Phonon drag and polarons are left out, and whether the crystal can be so doped or so heated isn't calculated.", "The remaining notes are on the crystal's structure and ground state.", "Without spin–orbit coupling, the gap in r²SCAN+rVV10 of a compound of Pb, Bi or Po can be far wider than the real one, as it is in PbTe and Bi₂Te₃.", "With spin–orbit coupling a gap in r²SCAN+rVV10 is usually too narrow, so it needn't be nearer the real one than the gap without."], "caution": "Some of these results are doubtful; see the notes after them.", "structure": {"cell": {"a": 11.361, "b": 3.987, "c": 11.076}, "sites": [["Bi", "4c", 0.0133, 0.25, 0.1743], ["Bi", "4c", 0.3393, 0.25, 0.9672], ["S", "4c", 0.0491, 0.25, 0.6286], ["S", "4c", 0.2141, 0.25, 0.3067], ["S", "4c", 0.3784, 0.25, 0.5572]], "relaxed_in": "r²SCAN+rVV10", "starting_structure": "a measured one from the Crystallography Open Database"}, "values": {"net_doping_per_cm3": [1e+18, 1e+19, 1e+20, 1e+21], "seebeck_coefficient_microvolt_per_K": {"300 K": [603, 405, 209, 72], "600 K": [697, 499, 304, 139], "900 K": [758, 564, 368, 186]}, "seebeck_coefficient_with_scattering_by_density_of_states_microvolt_per_K": {"300 K": [573, 375, 178, -5], "600 K": [637, 439, 241, 59], "900 K": [669, 492, 294, 110]}, "seebeck_coefficient_by_axis_microvolt_per_K": {"a": {"300 K": [577, 379, 188, 76], "600 K": [686, 488, 295, 135], "900 K": [747, 556, 360, 180]}, "b": {"300 K": [609, 411, 214, 66], "600 K": [696, 498, 302, 133], "900 K": [757, 562, 366, 185]}, "c": {"300 K": [612, 414, 215, 75], "600 K": [705, 507, 311, 146], "900 K": [765, 570, 373, 190]}}, "conductivity_over_relaxation_time_1e18_per_ohm_m_s": {"300 K": [0.019, 0.19, 1.8, 13], "600 K": [0.014, 0.14, 1.4, 11], "900 K": [0.011, 0.11, 1.1, 9.5]}, "conductivity_over_relaxation_time_by_axis_1e18_per_ohm_m_s": {"a": {"300 K": [0.013, 0.13, 1.1, 7.4], "600 K": [0.0085, 0.085, 0.81, 6.2], "900 K": [0.0063, 0.063, 0.62, 5.2]}, "b": {"300 K": [0.024, 0.24, 2.4, 17], "600 K": [0.019, 0.19, 1.8, 14], "900 K": [0.014, 0.14, 1.4, 12]}, "c": {"300 K": [0.019, 0.19, 1.9, 14], "600 K": [0.016, 0.16, 1.5, 13], "900 K": [0.013, 0.13, 1.2, 11]}}, "undoped_seebeck_coefficient_microvolt_per_K": {"900 K": -431}, "undoped_seebeck_coefficient_with_scattering_by_density_of_states_microvolt_per_K": {"900 K": -770}, "undoped_seebeck_coefficient_by_axis_microvolt_per_K": {"a": {"900 K": -589}, "b": {"900 K": -450}, "c": {"900 K": -215}}, "undoped_conductivity_over_relaxation_time_1e18_per_ohm_m_s": {"900 K": 0.0011}, "undoped_conductivity_over_relaxation_time_by_axis_1e18_per_ohm_m_s": {"a": {"900 K": 0.001}, "b": {"900 K": 0.0015}, "c": {"900 K": 0.00089}}, "undoped_carriers_of_each_sign_per_cm3": {"900 K": 2.5e+16}, "fermi_level_below_the_valence_band_top_eV": {"300 K": [-0.13, -0.07, 0.0, 0.12], "600 K": [-0.31, -0.19, -0.06, 0.09], "900 K": [-0.52, -0.34, -0.16, 0.05]}, "conductivity_mass_in_electron_masses": {"300 K": [1.5, 1.5, 1.5, 2.2], "600 K": [2.0, 2.0, 2.0, 2.5], "900 K": [2.5, 2.5, 2.6, 3.0]}, "seebeck_mass_in_electron_masses": {"300 K": [2.3, 2.3, 2.2, 2.5], "600 K": [2.4, 2.4, 2.4, 2.7], "900 K": [2.7, 2.7, 2.7, 2.8]}, "highest_power_factor_over_relaxation_time_1e10_W_per_m_K2_s": {"300 K": 8.4, "600 K": 21, "900 K": 33}, "doping_at_that_power_factor_per_cm3": {"300 K": 2e+20, "600 K": 1e+21, "900 K": 1e+21}, "seebeck_coefficient_at_that_power_factor_microvolt_per_K": {"300 K": 166, "600 K": 139, "900 K": 186}, "gap_of_these_bands_eV": 1.46}, "ground_state": {"method": "r²SCAN+rVV10", "program": "our DFT code", "energy_above_hull_meV_per_atom": 0, "magnetic_order": "none"}, "notes_on_the_results": {"notes": ["The bands are r²SCAN's, corrected by a fit to HSE06's own levels at 38 k-points. Near the edges the fit misses a point that is left out of it by about 7 meV, on average.", "The bands have a gap of 1.46 eV, against a gap of 1.15 eV in r²SCAN with spin–orbit coupling.", "Within 0.3 eV of their top, the valence bands have maxima at a point near k = (0.33, 0, 0.08) (2 valleys), at a point near k = (0, 0.41, 0) (2 valleys, 0.12 eV lower), at a point near k = (0.36, 0.17, 0.5) (2 valleys, 0.15 eV lower), at a point near k = (0.5, 0.17, 0.5) (2 valleys, 0.20 eV lower) and further off at other points. Here k is in the reciprocal axes of the conventional cell. Near the valence band's top the fit misses one of HSE06's own levels by 27 meV, so a valley there may be only the fit's, and the holes' masses and coefficients may be well off. Valleys with a barrier of under 15 meV between them count as one.", "At 900 K and light doping, the undoped crystal's own electrons and holes shrink the second set's values, which then hang on the gap.", "The undoped values hang on the gap, and the coefficient above all on the assumption that electrons and holes have the same relaxation time. At 900 K they hold only for a perfect crystal, since a real one's defects can outnumber so few carriers. At 300 and 600 K the gap is too wide for the sums to give them.", "The highest power factor is sought among the dopings of 10¹⁷ to 10²¹ per cm³ that give the coefficient the carriers' own sign, and leave the Fermi level within 0.5 eV of the gap. At 600 and 900 K it is still rising at one of those limits.", "The remaining notes are on the crystal's structure and ground state.", "Only estimates put some other structures of this formula higher, so one may still be lower. They rest partly on a stored DFT result in ABINIT's r²SCAN, shifted by a fit to the scale of our DFT code's r²SCAN+rVV10, and partly on a structure that a learned potential relaxed, and DFT didn't."], "on_the_method": {"known_error": "In our only tests with gaps over 1 eV in r²SCAN, on three oxides and TiCoSb, whose gaps reach 2.2 eV, it fell short of all 14 measured coefficients, typically by a third."}}, "run_times": {"this_property": ["Our DFT code, r²SCAN single point, 2 runs (20 atoms): 8 s (20 k-points) and 15 s (90 k-points) on 4 vCPUs (AMD EPYC).", "Our DFT code, r²SCAN single point with band energies, 3 runs (20 atoms, 20 k-points): from 5 s (bands at 22 k-points) to 7 s (bands at 44 k-points) on 16 vCPUs (AMD EPYC), summing to 19 s.", "Our DFT code, r²SCAN single point with band energies, 2 runs (20 atoms, 20 k-points, bands at 10 k-points): 9 s each on 4 vCPUs (AMD EPYC).", "Our DFT code, r²SCAN+SOC single point with band energies, 5 runs (20 atoms, 20 k-points): from 17 s (bands at 8 k-points) to 74 s (bands at 71 k-points) on 16 vCPUs (AMD EPYC), summing to 3.5 min.", "Gaussian-process model of a hybrid's correction to the bands, 3 runs: 2 s each on 4 vCPUs (AMD EPYC), summing to 6 s.", "Our DFT code, HSE06+SOC single point with band energies, 5 runs (20 atoms, 12 k-points, bands at 6 k-points, light settings): 2.3 to 2.7 min each on 32 vCPUs (AMD EPYC), summing to 12 min.", "BoltzTraP2, band interpolation and Boltzmann transport (20 atoms, 20 bands, 157 irreducible k-points): 4 s on 4 vCPUs (AMD EPYC).", "BoltzTraP2, band interpolation and search for valleys (20 atoms, 20 bands, 157 irreducible k-points): 3 s on 4 vCPUs (AMD EPYC).", "Together these used 7.5 vCPU-hours."]}}